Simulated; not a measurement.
{"formula": "Sc12Cu6Sn", "space_group": "Im-3", "property": "Mössbauer parameters", "of": {"nucleus": "119Sn"}, "method": {"name": "r²SCAN", "program": "dft", "known_error": "In our tests its isomer shifts missed 27 measured ones by 0.12 mm/s on average, and its splittings were typically a quarter off, and too large for tin(II)."}, "notes": ["The parameters are for atoms at rest. Velocities are for the γ ray of 23.87 keV.", "The isomer shift is against CaSnO₃ or SnO₂, from the density at the nucleus by a straight line that is fitted to the measured shifts of 27 sites. How well it ranks similar crystals hasn't been tested.", "The values leave out spin–orbit coupling."], "structure": {"cell": {"a": 9.154}, "sites": [["Sc", "24g", 0, 0.1905, 0.295], ["Cu", "12e", 0.1287, 0, 0.5], ["Sn", "2a", 0, 0, 0]], "relaxed_in": "r²SCAN", "starting_structure": "a calculated one from the Alexandria database"}, "values": {"sites": {"Sn": {"isomer_shift_mm_per_s": 1.59, "quadrupole_splitting_mm_per_s": 0}}}, "ground_state": {"method": "r²SCAN", "program": "dft", "energy_above_hull_meV_per_atom": 44, "magnetic_order": "none"}, "notes_on_the_results": {"notes": ["By Löwdin's projections, Sn's valence shell holds 1.45 s and 3.75 p electrons. These counts move charge from anions to cations, so they compare only between sites with like neighbours, and to about 0.03 electron. In a few test crystals an s electron was worth about +3.6 mm/s of shift, and a p electron −0.4."]}, "run_times": {"this_property": ["r²SCAN single point with electric field gradients (19 atoms, 8×8×8 k-mesh): 7 s on 16 vCPUs (AMD EPYC).", "r²SCAN single point with electric field gradients (19 atoms, 256 k-points): 32 s on 4 vCPUs (Intel Xeon).", "r²SCAN single point (19 atoms, 256 k-points): 47 s on 4 vCPUs (Intel Xeon).", "Together these used 7.1 vCPU-minutes."]}}